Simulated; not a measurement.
{"material": "amorphous SiO₂/largely crystalline HfO₂ with an oxide layer of 50% Lu and 50% Sr", "family": "dipole layers between amorphous silica and largely crystalline hafnia", "design": {"dopant": "Sr", "codopant": "Lu", "share": 50}, "added_cations_1e14_per_cm2": {"Lu": 3.63, "Sr": 3.63}, "method": "Learned potentials made this structure. NEP89 quenched the two films, and PET-MAD relaxed them, and then, with every mass set to 25 u, melted the middle of the stack at 5000 K, held it at 3200 K for 4.5 ps, cooled it to 1400 K in 9 ps and then to 100 K, and relaxed it. r²SCAN at 500 eV (PAW, Γ point, dipole correction) then relaxed it for up to 12 steps, towards 0.12 eV/Å. Atoms tagged 0 stayed where the potentials put them, and those tagged 2 moved as one body. The undoped stacks' and crystalline oxides' values were calculated beforehand in the DFT code, with the same PAW files. A threshold shift is the vacuum step of a blank, which is the same stack with a layer of HfO₂, less this stack's.", "check_against_measurements": "This method missed its check: for six elements, differences between mean shifts were 0.32 V off, where 0.25 was allowed and predicting no change gives 0.44. That supports a large change's direction, and not its size. The other quantities are unchecked. No measured shift was compared for Lu. Measured with Sr alone, in other stacks: the most negative of five caps of unknown dose (Kirsch et al., Applied Physics Letters, 2008), whose shifts were 0.25 to 0.6 V in size (Sivasubramani et al., VLSI Symposium 2007).", "limits": "There is no silicon channel, gate metal or fixed charge, and the layer was put at the interface by hand. The potentials have no explicit long-range electrostatics. PET-MAD's energies favour large dipoles more than r²SCAN's do, so it probably exaggerates differences between layers. The slab's free faces can set its gap. The melt's height is fixed by an assumed volume for each oxide, which the added thickness mostly repeats.", "note": "This is one small glass. Its step scatters from glass to glass by 0.6 to 1.2 V, depending on the layer, so only the mean of many is a prediction. A state's shares are as the DFT code divides it among the atoms, and another division would give other shares.", "zero_of_the_shifts": "The blank only adds HfO₂ to HfO₂, which should shift nothing, yet its vacuum step lies 0.26 ± 0.05 V from that of the stack with no layer, for an unknown cause. So the zero of these shifts is unsure by about that much, and those from the blank were mostly more negative than the measured ones.", "threshold_shift_of_all_cells_V": {"mean": -0.801, "standard_error": 0.08, "cells": 128, "mean_from_the_stack_with_no_layer": -0.537}, "r2SCAN": {"vacuum_step_hafnia_less_silica_eV": -2.37, "slab_gap_eV": 2.373, "highest_filled_state_shares": {"Si": 0.05, "O": 0.93, "Hf": 0.0, "Sr": 0.01, "Lu": 0.0}, "lowest_empty_state_shares": {"Si": 0.0, "O": 0.41, "Hf": 0.59, "Sr": 0.0, "Lu": 0.0}, "threshold_shift_V": 1.409, "largest_force_left_eV_per_angstrom": 0.575, "dopants": {"Lu": {"effective_coordination_number": 4.66, "oxygen_bond_angstrom": 2.175, "share_of_its_oxygens_on_Si": 0.44, "share_of_its_oxygens_on_Hf": 0.61}, "Sr": {"effective_coordination_number": 4.57, "oxygen_bond_angstrom": 2.495, "share_of_its_oxygens_on_Si": 0.68, "share_of_its_oxygens_on_Hf": 0.42}}, "Si_O_Si_bridges": 40, "oxygens_on_one_Si": 16, "O_O_bonds": 0}, "structure_from_the_learned_potentials": {"cell_angstrom": [10.5, 10.5, 29.0], "elements": "Si O Si O O Si Si O Si O O O O Si O Si O O O O Si O Si O O Si Si Si O O O O Si O O Si O O O Si O O O Si O Si O O O O O O O Si Si O O O O O O O Si Si Si O Si O O Si O O Hf Hf Hf Hf Hf O O O Hf Hf O Hf Hf O O O O O O Hf O O O O O O Hf Hf O Hf O O O O O O Hf O O O Hf O Hf O Hf Hf O O O O O Hf O Hf O O O O O Hf Hf O Hf Hf O O O O O O O O O O Sr O O Sr Lu Lu O Sr O Sr O O O Lu O Lu", "tags": "111100101001000000000101111000010101001010100010101100110001111111110011222122222111221121121212111112121112121222121121221212121221122121112122111111111111111111", "positions_angstrom": [[7.037, 4.76, 9.07], [3.035, 0.134, 17.522], [0.543, 1.491, 11.563], [8.007, 6.933, 14.87], [0.617, 8.298, 5.725], [5.634, 7.336, 8.405], [4.594, 3.465, 10.743], [6.863, 6.361, 8.855], [6.553, 6.199, 14.9], [8.092, 10.269, 7.801], [0.619, 5.64, 5.86], [4.848, 7.849, 9.702], [3.835, 1.949, 5.234], [0.667, 4.243, 6.69], [4.625, 6.351, 7.579], [8.202, 0.136, 6.206], [4.425, 3.103, 7.476], [7.179, 9.641, 5.394], [0.771, 4.534, 8.289], [8.822, 2.155, 8.435], [4.677, 1.736, 8.314], [5.681, 4.218, 9.793], [8.435, 2.931, 7.068], [2.481, 9.074, 9.777], [5.157, 2.986, 12.196], [2.37, 5.694, 11.494], [2.586, 10.024, 16.035], [1.352, 7.004, 6.32], [7.817, 1.752, 6.084], [5.42, 7.312, 5.233], [9.778, 3.491, 6.368], [1.018, 0.704, 10.203], [3.579, 0.453, 5.877], [7.869, 2.415, 12.047], [2.006, 3.444, 6.258], [3.658, 8.391, 10.673], [9.753, 10.49, 5.726], [1.272, 7.04, 7.954], [3.188, 7.085, 11.541], [5.799, 8.831, 5.799], [4.37, 9.342, 11.727], [2.869, 7.014, 5.772], [1.534, 5.452, 12.865], [7.788, 0.97, 8.849], [6.238, 1.427, 8.638], [0.658, 9.84, 6.222], [8.206, 4.323, 10.132], [2.009, 0.063, 5.668], [9.559, 6.566, 9.283], [0.725, 9.852, 7.831], [8.052, 0.556, 10.35], [7.187, 0.005, 12.88], [3.978, 0.544, 7.455], [3.627, 3.347, 6.08], [9.162, 7.814, 10.337], [10.307, 2.91, 11.09], [5.976, 8.555, 7.392], [4.214, 4.76, 5.481], [7.401, 4.099, 7.591], [8.868, 4.509, 12.71], [10.37, 8.878, 10.079], [4.11, 2.135, 9.84], [8.874, 3.58, 11.397], [0.539, 6.009, 8.974], [8.205, 0.768, 11.947], [3.34, 4.454, 11.078], [1.03, 9.755, 9.444], [7.697, 8.367, 10.181], [4.566, 9.791, 5.316], [4.319, 6.324, 5.976], [9.804, 0.657, 12.282], [1.249, 5.912, 10.382], [6.856, 4.408, 22.235], [9.443, 2.654, 23.334], [4.193, 9.657, 23.326], [4.028, 2.847, 19.969], [9.445, 9.654, 23.331], [8.296, 0.908, 23.759], [5.447, 6.155, 21.751], [2.725, 6.156, 21.946], [1.609, 4.408, 22.238], [6.605, 4.724, 17.935], [6.649, 2.644, 18.041], [2.194, 4.418, 17.925], [9.442, 6.153, 23.333], [5.487, 4.41, 23.71], [9.143, 7.869, 19.142], [2.402, 3.998, 19.955], [0.236, 7.909, 23.7], [3.128, 6.215, 18.477], [5.972, 0.026, 17.596], [1.609, 7.908, 22.23], [1.144, 0.14, 15.721], [8.295, 4.408, 23.762], [4.128, 8.572, 19.33], [0.236, 4.403, 23.708], [0.753, 9.686, 18.168], [6.904, 0.894, 20.177], [2.552, 9.87, 19.369], [4.676, 1.34, 16.839], [6.436, 7.928, 20.13], [6.858, 7.902, 22.232], [9.306, 7.392, 11.913], [2.722, 2.659, 21.95], [9.434, 0.7, 19.341], [5.198, 4.522, 19.623], [0.978, 2.994, 16.719], [0.198, 2.65, 21.752], [8.164, 2.298, 19.493], [7.977, 6.153, 21.94], [7.887, 4.295, 19.932], [5.444, 2.665, 21.75], [6.86, 0.907, 22.232], [2.722, 9.658, 21.938], [10.143, 9.394, 19.807], [5.485, 0.909, 23.699], [0.1, 0.938, 17.3], [5.744, 9.826, 19.519], [8.296, 7.9, 23.759], [9.168, 2.52, 17.741], [7.972, 2.659, 21.945], [3.046, 7.911, 23.757], [1.545, 0.816, 20.193], [4.193, 2.659, 23.336], [0.023, 5.555, 15.367], [1.607, 0.907, 22.232], [4.228, 0.757, 19.782], [3.046, 0.906, 23.758], [5.791, 2.076, 15.335], [0.195, 9.658, 21.746], [5.487, 7.908, 23.703], [3.868, 6.82, 16.568], [9.735, 4.26, 16.568], [3.045, 4.41, 23.767], [4.194, 6.158, 23.336], [4.748, 6.624, 19.716], [5.445, 9.653, 21.743], [5.589, 6.512, 17.918], [0.347, 5.062, 18.329], [8.535, 3.208, 15.258], [0.202, 6.152, 21.753], [1.436, 8.28, 20.164], [0.236, 0.902, 23.706], [7.969, 9.654, 21.95], [6.287, 5.533, 13.452], [3.751, 0.35, 15.234], [9.33, 7.963, 16.589], [1.742, 1.795, 12.591], [5.327, 7.203, 15.279], [6.607, 8.185, 12.202], [9.951, 6.108, 13.347], [7.671, 1.605, 16.297], [9.075, 0.056, 16.51], [1.834, 3.601, 14.31], [2.728, 8.411, 16.122], [4.107, 0.838, 12.77], [8.425, 5.487, 17.653], [2.991, 5.127, 16.125], [3.741, 2.855, 17.931], [9.425, 5.859, 19.67], [6.398, 4.882, 15.938], [6.768, 3.514, 13.696]]}, "structure_after_r2SCAN": {"cell_angstrom": [10.5, 10.5, 29.0], "elements": "Si O Si O O Si Si O Si O O O O Si O Si O O O O Si O Si O O Si Si Si O O O O Si O O Si O O O Si O O O Si O Si O O O O O O O Si Si O O O O O O O Si Si Si O Si O O Si O O Hf Hf Hf Hf Hf O O O Hf Hf O Hf Hf O O O O O O Hf O O O O O O Hf Hf O Hf O O O O O O Hf O O O Hf O Hf O Hf Hf O O O O O Hf O Hf O O O O O Hf Hf O Hf Hf O O O O O O O O O O Sr O O Sr Lu Lu O Sr O Sr O O O Lu O Lu", "tags": "111100101001000000000101111000010101001010100010101100110001111111110011222122222111221121121212111112121112121222121121221212121221122121112122111111111111111111", "positions_angstrom": [[7.096, 4.789, 9.025], [2.834, 0.28, 16.977], [0.606, 1.653, 11.376], [7.086, 7.586, 14.679], [0.617, 8.298, 5.725], [5.634, 7.336, 8.405], [4.576, 3.545, 10.561], [6.863, 6.361, 8.855], [5.925, 6.519, 14.454], [8.092, 10.269, 7.801], [0.619, 5.64, 5.86], [4.873, 7.853, 9.7], [3.835, 1.949, 5.234], [0.667, 4.243, 6.69], [4.625, 6.351, 7.579], [8.202, 0.136, 6.206], [4.425, 3.103, 7.476], [7.179, 9.641, 5.394], [0.771, 4.534, 8.289], [8.822, 2.155, 8.435], [4.677, 1.736, 8.314], [5.835, 4.127, 9.769], [8.435, 2.931, 7.068], [2.574, 9.251, 9.774], [4.959, 3.208, 12.079], [2.494, 5.66, 11.319], [2.24, 10.367, 15.484], [1.352, 7.004, 6.32], [7.817, 1.752, 6.084], [5.42, 7.312, 5.233], [9.778, 3.491, 6.368], [0.991, 0.855, 10.006], [3.579, 0.453, 5.877], [7.878, 2.655, 11.828], [2.006, 3.444, 6.258], [3.695, 8.441, 10.642], [9.753, 10.49, 5.726], [1.272, 7.04, 7.954], [3.086, 7.146, 11.416], [5.799, 8.831, 5.799], [4.463, 9.322, 11.706], [2.869, 7.014, 5.772], [1.952, 5.188, 12.755], [7.788, 0.97, 8.849], [6.238, 1.427, 8.638], [0.658, 9.84, 6.222], [8.368, 4.47, 9.956], [2.009, 0.063, 5.668], [9.591, 6.677, 9.257], [0.725, 9.852, 7.831], [7.916, 0.579, 10.398], [7.382, 0.477, 13.107], [3.978, 0.544, 7.455], [3.627, 3.347, 6.08], [9.23, 7.931, 10.305], [10.391, 3.088, 10.975], [5.976, 8.555, 7.392], [4.214, 4.76, 5.481], [7.401, 4.099, 7.591], [8.928, 4.763, 12.502], [10.489, 8.957, 10.14], [4.106, 2.121, 9.824], [8.962, 3.768, 11.255], [0.53, 6.016, 8.979], [8.27, 1.044, 11.891], [3.406, 4.63, 10.512], [1.087, 9.843, 9.412], [7.789, 8.483, 10.061], [4.566, 9.791, 5.316], [4.319, 6.324, 5.976], [9.859, 0.877, 12.15], [1.089, 5.862, 10.505], [6.536, 4.553, 21.608], [9.124, 2.8, 22.706], [3.873, 9.802, 22.699], [3.603, 2.971, 19.349], [9.126, 9.8, 22.704], [7.977, 1.054, 23.132], [5.127, 6.301, 21.123], [2.405, 6.302, 21.319], [1.29, 4.553, 21.61], [6.098, 4.825, 17.325], [6.059, 2.771, 17.568], [1.7, 4.66, 17.476], [9.123, 6.299, 22.706], [5.167, 4.556, 23.083], [8.806, 8.063, 18.506], [1.978, 4.175, 19.446], [-0.083, 8.055, 23.072], [2.615, 6.459, 18.065], [5.822, 0.078, 16.935], [1.29, 8.053, 21.603], [0.897, 0.722, 15.246], [7.975, 4.553, 23.134], [3.833, 8.721, 18.595], [-0.084, 4.548, 23.08], [0.514, 9.969, 17.623], [6.639, 0.929, 19.567], [2.282, 10.053, 18.788], [4.499, 1.526, 16.473], [6.117, 8.028, 19.506], [6.539, 8.048, 21.604], [9.334, 7.54, 11.905], [2.402, 2.805, 21.322], [9.165, 0.924, 18.82], [4.702, 4.686, 19.041], [0.564, 3.293, 16.228], [-0.122, 2.795, 21.124], [7.707, 2.444, 18.83], [7.657, 6.299, 21.312], [7.358, 4.423, 19.37], [5.124, 2.811, 21.123], [6.54, 1.053, 21.604], [2.402, 9.804, 21.311], [9.83, 9.557, 19.161], [5.166, 1.054, 23.071], [-0.274, 1.236, 16.845], [5.51, 9.908, 18.821], [7.976, 8.046, 23.132], [8.741, 2.722, 17.181], [7.652, 2.805, 21.318], [2.726, 8.057, 23.13], [1.431, 1.126, 19.577], [3.873, 2.804, 22.709], [-0.558, 5.972, 14.914], [1.287, 1.053, 21.605], [4.054, 0.92, 19.048], [2.726, 1.051, 23.13], [5.452, 2.282, 14.879], [-0.125, 9.804, 21.119], [5.167, 8.053, 23.075], [3.233, 7.136, 16.127], [9.311, 4.436, 15.996], [2.726, 4.556, 23.14], [3.875, 6.303, 22.708], [4.324, 6.754, 19.13], [5.126, 9.799, 21.116], [5.071, 6.599, 17.294], [-0.158, 5.269, 17.818], [8.2, 3.257, 14.736], [-0.118, 6.298, 21.126], [1.123, 8.476, 19.548], [-0.084, 1.048, 23.078], [7.649, 9.8, 21.322], [6.044, 5.897, 12.942], [3.461, 0.668, 14.739], [8.995, 8.073, 15.919], [1.87, 1.867, 12.317], [4.491, 7.251, 14.674], [6.705, 8.242, 12.061], [10.441, 6.11, 12.842], [7.38, 1.304, 15.123], [8.854, 0.14, 16.031], [2.197, 3.266, 14.237], [2.172, 8.74, 15.476], [4.137, 0.948, 12.393], [7.918, 5.584, 17.08], [2.414, 5.419, 15.715], [3.266, 3.056, 17.335], [8.863, 6.04, 19.07], [5.927, 5.059, 15.295], [6.567, 3.902, 13.367]]}, "run_times": ["melt and quench of 2 cells with the learned potential PET-MAD, 64 runs (162 atoms): 1,963 to 6,374 s each on 4 vCPUs (AMD EPYC, Intel Xeon).", "r²SCAN relaxation, 128 runs (162 atoms): 132 to 959 s each on 16 vCPUs (AMD EPYC, Intel Xeon).", "HSE06 single point, 4 runs (162 atoms): 443 to 1,154 s each on 16 vCPUs (AMD EPYC, Intel Xeon)."]}